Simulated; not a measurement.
{"formula": "NaMg2NpO6", "space_group": "R3", "property": "refractive index and optical absorption", "method": {"name": "r²SCAN by independent particles, moved to HSE06's gap, without excitons, local fields, phonons or spin–orbit coupling", "program": "dft", "known_error": "In our tests on 54 crystals with direct gaps over 1.2 eV, it missed the refractive index measured below the gap by 3% on average, while Abbe numbers were about a quarter too high, and absorption near the edge was often only half the measured."}, "notes": ["The onsets share the error of HSE06's gap. In our three tests on gaps that end in an empty f level, HSE06 without spin–orbit coupling lay 0 to 1.1 eV above the measured optical gap.", "Coordinates of k are in the reciprocal axes of the conventional cell.", "The remaining notes are on the crystal's structure and ground state.", "Where empty 5f levels set the gap, that in r²SCAN can be far narrower than a hybrid functional's, and we haven't tested it against measurement.", "With spin–orbit coupling a gap in r²SCAN is usually too narrow, so it needn't be nearer the real one than the gap without."], "caution": "Some of these results are doubtful; see the notes after them.", "structure": {"cell": {"a": 5.374, "c": 14.543}, "sites": [["Na", "3a", 0, 0, 0], ["Mg", "3a", 0, 0, 0.2063], ["Mg", "3a", 0, 0, 0.7231], ["Np", "3a", 0, 0, 0.519], ["O", "9b", 0.0048, 0.3428, 0.7854], ["O", "9b", 0.0718, 0.7087, 0.2738]], "relaxed_in": "r²SCAN", "starting_structure": "a calculated one from the Alexandria database"}, "values": {"refractive_index_at_long_wavelengths": 2.02, "electronic_permittivity": 4.06, "refractive_index_at_589_nm": 2.09, "refractive_index_at_589_nm_by_polarisation": {"across c": 2.1, "along c": 2.07}, "birefringence_at_long_wavelengths": 0.03, "birefringence_at_589_nm": 0.037, "abbe_number": 17, "onset_of_direct_absorption_at_1_per_μm_eV": 3.14, "onset_above_band_gap_eV": 0.02, "onset_of_direct_absorption_at_10_per_μm_eV": 4.16, "direct_absorption_at_589_nm_per_μm": 0, "efficiency_of_an_ideal_solar_cell_0.5_μm_thick_by_direct_absorption_percent": 2.9}, "ground_state": {"method": "r²SCAN", "program": "dft", "energy_above_hull_meV_per_atom": 93, "magnetic_order": "none"}, "notes_on_the_results": {"notes": ["Every transition is moved up by 1.71 eV, which makes the least direct gap 3.14 eV, as in HSE06. That is also its band gap, to within 0.02 eV.", "The transition across r²SCAN's least direct gap, at a point near k = (0.23, 0.17, 0.63), is weak: its Kane energy 2|p|²/m is 0.01 eV, as a mean over polarisations. No transition at that point up to 3.0 eV higher has a mean Kane energy of 1 eV.", "Up to 10 eV, the mean ε₂, smoothed by 0.1 eV, has 5 peaks, of which the lowest in energy and the most prominent are 0.52 at 3.3 eV, 6.2 at 4.7 eV, 7.4 at 7.2 eV and 5.1 at 8.6 eV.", "Sunlight (AM1.5G) offers 1.3 mA/cm² above the band gap of 3.12 eV, of which a film 500 nm thick on a mirror, with no reflection at its front, absorbs 1.1. With only the radiative loss of a perfect absorber with that gap, a film's efficiency would be 2.9%. That is as uncertain as the absorption near the edge.", "The shift exceeds the gap that it corrects, so the strength of the absorption near the edge is uncertain. With an empty 5f shell, the real absorption can begin far under HSE06's gap. UO₃'s begins about 1 eV under it (Wei et al., Chem. Sci. 16, 6744, 2025), and uranyl salts absorb from 2.5 eV (Skrodzki et al., Sci. Rep. 8, 11629, 2018), though our HSE06 gives UO₂F₂ a gap of 5.0 eV. If p, d or f levels of Np form a band edge, spin–orbit coupling mixes them, which can brighten a weak or forbidden transition, though not one that parity forbids. r²SCAN misplaces the f levels of Np, so the transitions from or to them are unreliable.", "Spin–orbit coupling, which is left out, narrows the least direct gap by 0.32 eV, and may move the onsets by as much. A solar cell's efficiency could be far from this one."]}, "run_times": {"this_property": ["HSE06 single point with band energies (10 atoms, 5×5×5 k-mesh, bands at 4 k-points): 73 s on 16 vCPUs (Intel Xeon).", "r²SCAN single point with independent-particle optics, 2 runs (10 atoms, 162 k-points): 21 s (1 k-point for the optics, 26 empty bands) and 6.7 min (40 empty bands, k·p interpolation between the k-points) on 4 vCPUs (Intel Xeon).", "Together these used 48 vCPU-minutes."]}}